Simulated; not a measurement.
{"formula": "Ba4PtTi2O10", "space_group": "Cmce", "property": "point defect", "of": {"defect": "Pt on Ba's site", "site": ["Ba", "8f", 0, 0.2346, 0.1049]}, "method": {"name": "DD-RSH-CAM supercell at one k-point, with the atoms held where r²SCAN left them after a search in PBEsol, and corrected for its size", "program": "VASP 6.6.1, with our DFT code for the band gap and the permittivities, and pydefect 0.10.1 for the correction"}, "notes": ["VASP then ran DD-RSH-CAM on five of the defect's structures and on the perfect cell, with the atoms held. Those are the states that were stable in r²SCAN or might become so, with any other spin that lay lowest in PBEsol but that neither of the two could hold, and the hybrid hasn't tested any other charge. The valence-band top is the perfect cell's highest level, moved by r²SCAN's step from its k-point to the true top, and the gap of 5.2 eV is DD-RSH-CAM's by our DFT code. These values leave out spin–orbit coupling, which narrows the ground state's gap by 0.11 eV. DD-RSH-CAM's share of exact exchange falls from 100% at short range to 22% at long range, which is the inverse of the crystal's electronic permittivity, and is half way between at 0.3 Å. Where a band edge is made of d levels whose shell isn't full, DD-RSH-CAM's gap can be far too wide: by 1 to 3 eV in the monoxides from MnO to NiO (Liu et al., 2020, J. Phys.: Condens. Matter 32, 015502). In our tests it is 0.7 eV too wide in TiO₂, whose shell is empty, and in LiCoO₂, whose cobalt has no moment, it is 6.5 eV where HSE06 gives 4.2.", "Where Pt has a partly filled d or f shell, its levels are less sure, since its structures and spins come from semilocal functionals, and a hybrid too can misplace such a shell.", "Each charge's spin was chosen at a k-point that splits degenerate levels, and in PBEsol unless another came close there, so a higher one may be the true one. Only the nearest neighbours are listed, so longer bonds may be left out.", "The remaining notes are on the crystal's structure and ground state.", "In our tests on compounds of Rh, Ir, Pd, Pt or Au with oxygen or a halogen, the gap in r²SCAN was typically 30 to 50% narrower than HSE06's, which may itself be too wide.", "With spin–orbit coupling a gap in r²SCAN is usually too narrow, so it needn't be nearer the real one than the gap without."], "caution": "Some of these results are doubtful; see the notes after them.", "values": {"host_band_gap_eV": 5.16, "stable_charges": [1, 0, -2], "transition_levels": [{"charges": "+1/0", "above_valence_band_eV": 1.66, "below_conduction_band_eV": 3.5}, {"charges": "0/-2", "above_valence_band_eV": 3.14, "below_conduction_band_eV": 2.01}]}, "structure": {"cell": {"a": 5.786, "b": 13.403, "c": 13.134}, "sites": [["Ba", "8f", 0, 0.0306, 0.3593], ["Ba", "8f", 0, 0.2346, 0.1049], ["Pt", "4a", 0, 0, 0], ["Ti", "8f", 0, 0.1368, 0.8444], ["O", "8e", 0.25, 0.3767, 0.25], ["O", "8f", 0, 0.0352, 0.151], ["O", "8f", 0, 0.2302, 0.351], ["O", "16g", 0.2251, 0.1095, 0.9615]], "relaxed_in": "r²SCAN", "starting_structure": "a calculated one from the Materials Project"}, "ground_state": {"method": "r²SCAN", "program": "our DFT code", "energy_above_hull_meV_per_atom": 0, "magnetic_order": "none"}, "notes_on_the_results": {"notes": ["Charges from +4 to −2 were calculated, in a supercell of 102 atoms whose images lie 11.0 Å apart. There, at one mean-value k-point, away from Γ, VASP relaxed 29 defect structures with PBEsol, and then, with r²SCAN, the best at each charge that the defect held. A relaxation stops, often at its first step in the second functional, once it is predicted to gain under 4 meV more in the first or 8 meV in the second, and that gain is counted. One that runs out of steps may have up to 50 meV left. The size correction (after Kumagai and Oba) uses a static permittivity of 17 to 35 by axis. Of two sites it is on the one that is lowest at a charge of +2, by 0.66 eV in PBEsol. Its other charges were started only there, and on another site its levels may differ.", "As the Fermi level rises through the gap, the defect's charge goes from +1 to 0, then −2. (+1/0) lies 1.66 eV above the valence-band top and 3.50 eV below the conduction-band bottom. (0/−2) lies 3.14 eV above the valence-band top and 2.01 eV below the conduction-band bottom. It takes more than one electron at once (negative U), and there the charge −1 lies 0.32 eV higher.", "Counting from the valence-band top, the study from r²SCAN's energies, in HSE06's gap of 3.7 eV, has (+2/+1) at 0.47 eV; (+1/0) at 1.10 eV; (0/−2) at 2.19 eV. That puts (+2/+1) 3.23 eV, (+1/0) 2.61 eV and (0/−2) 1.51 eV below HSE06's conduction-band bottom.", "At a charge of +1, with one unpaired electron and 58% of the atoms' spin on one Pt, it has 4 O at 1.99 to 2.07 Å, where Ba had 10 O at 2.74 to 3.23 Å (of which 6 O are now 3.34 to 4.05 Å away), and lies 1.5 Å off the site. At a charge of 0, it has 4 O at 2.07 to 2.12 Å, where Ba had 10 O at 2.74 to 3.23 Å (of which 6 O are now 3.38 to 4.10 Å away), and lies 1.6 Å off the site. At a charge of −2, it has 2 O at 2.02 to 2.08 Å, where Ba had 10 O at 2.74 to 3.23 Å (of which 8 O are now 3.33 to 4.28 Å away), and lies 1.8 Å off the site.", "At a charge of +2, DD-RSH-CAM leaves a force of 2.0 eV/Å, net of any in the perfect cell, on an atom of a localised state that misses being stable by 0.02 eV, so that state might gain up to some tenths of an eV by relaxing.", "The remaining notes are on the crystal's structure and ground state.", "The ground state's band edges weren't searched for again with spin–orbit coupling, so its gap with that may be too wide."], "on_the_method": {"known_error": "This sort of defect wasn't checked systematically, but donors' levels deeper than 0.1 eV were 0.4 eV from measured ones on average, and anion vacancies' 0.2 eV."}}, "run_times": {"this_property": ["Our DFT code, r²SCAN DFPT permittivity and Born charges with their ground state (34 atoms, 30 k-points, further k-points of its own for the field's response): 55 s on 16 vCPUs (AMD EPYC).", "Our DFT code, RPA@r²SCAN dielectric matrix at one q-point with its ground state (34 atoms, 3 k-points, 2,124 empty bands, 100 eV screening cutoff): 1.7 min on 16 vCPUs (Intel Xeon).", "Our DFT code, DD-RSH-CAM single point (34 atoms, 24 k-points): 2.8 min on 32 vCPUs (AMD EPYC).", "Our DFT code, DD-RSH-CAM's screened stand-in single point with band energies (34 atoms, 24 k-points, bands at 1 k-point): 3.2 min on 32 vCPUs (AMD EPYC).", "Our DFT code, HSE06 single point with band energies (34 atoms, 24 k-points, bands at 1 k-point): 3.3 min on 32 vCPUs (AMD EPYC).", "Our DFT code, r²SCAN single point with band energies (34 atoms, 75 k-points, bands at 4 k-points): 15 s on 16 vCPUs (AMD EPYC).", "Our DFT code, r²SCAN DFPT Γ-point phonons, permittivity and Born charges with their ground state (34 atoms, 30 k-points, further k-points of its own for the field's response): 3.3 min on 16 vCPUs (AMD EPYC).", "pydefect, finite-size charge corrections, 34 runs: 2 to 3 s each on 4 vCPUs, summing to 92 s.", "Its runs, timed or not, include those on the perfect crystal, and the semilocal search for the defect's structures."]}}